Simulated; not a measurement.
{"property": "adsorption energy", "adsorbate": "EtSH", "adsorbate_name": "ethanethiol", "adsorbate_formula": "C2H6S", "surface": "a free sheet of graphene", "series": ["Adsorption of ethyl compounds, EtX, on a free sheet of graphene, changing the head group X", "Adsorption of EtSH on layered materials, changing the material"], "definition": "The energy of the slab with one adsorbate, less those of the relaxed clean slab and the free adsorbate, so that a negative one means binding. It has no zero-point, thermal or spin–orbit term.", "method": "Plane-wave PAW DFT, with a dipole correction and Gaussian smearing of 0.2 eV, extrapolated to none. r²SCAN+rVV10 relaxed the slabs at a cutoff of 570 eV with a shifted 3×3 mesh. rev-vdW-DF2 and RPBE-D3 are self-consistent single points on those structures, at 510 eV. D3 is the dftd3 library's, with zero damping for RPBE. The free adsorbate is in a box, at Γ with 0.01 eV of smearing, relaxed from a conformer that the learned potential OrbMol chose. The DFT code's cutoffs are the middle of a smooth edge, and its single points have its search for lower electronic states. The slab's runs have no spin.", "slab": "The sheet has the bulk crystal's lattice, and one atom is held so that it can't drift. Its cell has 50 C, and one adsorbate on one side, which is 0.77 per nm².", "search": "The learned potential PET-MAD with D3 and another learned potential proposed poses from 240 starts and 48 further moves. DFT took a few steps in 10 trials, and went on to relax 4. The search was for the whole molecule, and didn't look for its reactions, whose products may lie much lower. Starts were put in contact, so a barrier may lie between the gas and a structure here.", "known_errors": "Against 9 measured energies of hydrocarbons, N₂ and CO on graphite or graphene, r²SCAN+rVV10 passed our check. It missed them by 0.01 eV on average (3% of their mean), and changes between like cases by 0.02 eV (7%). The other methods' errors in the energies were 6% in rev-vdW-DF2 and 6% in RPBE-D3. None of those adsorbates had S, so this case counts as unchecked. In 76 adsorptions of molecules on silicon and, less often, its oxide and nitride, mostly weak ones, the mean differences from our values corrected to CCSD(T) were 8% (0.05 eV) for r²SCAN+rVV10, 10% for rev-vdW-DF2, 12% for ωB97M-V, 15% for RPBE-D3 and 17% for HSE06-D3. In 70 random cases, two searches that were at least as thorough as this one differed by over 0.05 eV in five (by up to 1.2 eV, or about 50%), and in a sixth only one of them found a minimum with the molecule whole. So a lower structure is missed in a few per cent or more. In 25 cases, 1.3 to 2 times the area moved the energy by 0.02 eV on average (1%), and 0.19 at most. In 27 cases on nine crystalline faces, a slab half as thick again moved it by 0.01 eV on average (1%) and 0.08 at most, but on rutile TiO₂(110) the thickness moved it by up to 0.3 eV (12%).", "adsorption_energy_eV": {"r²SCAN+rVV10": -0.32, "rev-vdW-DF2": -0.31, "RPBE-D3": -0.34}, "agreement": "The 3 functionals agree on the sign. They span 0.03 eV, or 9% of r²SCAN+rVV10's value.", "in_r²SCAN+rVV10": {"geometry": {"about": "A bond here is a distance within 0.4 Å of the sum of two covalent radii, or 0.3 Å with H.", "binding": "No atom of it is within bonding distance of the surface, and it has no ordinary hydrogen bond.", "pair_that_comes_nearest_to_a_bond_ang": {"adsorbate H to surface C": 2.82}, "height_of_its_lowest_C_over_the_outermost_C_ang": 3.43, "largest_move_in_the_slab_but_for_H_ang": {"C": 0.03}, "shortest_distance_to_its_periodic_images_ang": 8.67}, "parts_of_the_energy_eV": {"straining_the_slab": 0.0, "straining_the_adsorbate": 0.0, "joining_the_two_in_those_shapes": -0.32}, "rVV10's_term_within_the_whole_eV": -0.2, "bader_charges_e": {"net_on_the_adsorbate's_atoms": 0.0}, "dipole_of_the_free_adsorbate_debye": 1.72, "work_function_clean_and_covered_eV": [4.27, 4.48], "other_relaxed_structures": [{"binding": "No atom of it is within bonding distance of the surface, and it has no ordinary hydrogen bond.", "energy_from_the_same_zero_eV": -0.29}], "structure": {"about": "In Å, from the slab's nearest atom, with z along the outward normal.", "cell_ang": [[12.274, 0.0, 0.0], [-6.137, 10.629, 0.0], [0.0, 0.0, 21.0]], "adsorbate": ["C 3.12 -1.18 3.47", "C 3.17 0.34 3.45", "S 1.54 1.13 3.65", "H 4.12 -1.60 3.33", "H 2.71 -1.54 4.42", "H 2.48 -1.56 2.67", "H 3.76 0.73 4.28", "H 3.63 0.71 2.53", "H 0.95 0.52 2.61"], "nearest_atoms_of_the_slab": ["C 0.00 0.00 0.00", "C 2.45 1.42 -0.01", "C 2.46 0.00 -0.02", "C 3.68 2.13 0.00", "C 1.23 -0.71 -0.01", "C 3.68 -0.71 -0.01", "C 4.91 1.42 0.00", "C 0.00 1.42 0.00", "C 4.91 0.00 0.00", "C 2.46 -2.83 0.00", "C 3.68 -2.13 0.00", "C 1.23 -2.13 0.00", "C 1.23 2.13 -0.01", "C -1.23 -0.71 0.01", "C 4.91 -2.83 0.01", "C -1.23 2.13 0.01", "C 2.46 -4.25 0.01", "C 3.68 3.54 0.01", "C 6.14 2.12 0.02", "C 6.14 -0.71 0.01", "C 0.00 -2.83 0.01"]}}, "orbital_levels_from_the_vacuum_eV": {"about": "An empty level within 1.2 eV of the vacuum is left out.", "r²SCAN+rVV10": {"free_adsorbate": {"highest_filled": -5.78}}}, "runs_below": "They are those on the slab with its adsorbate, and any that ran out of memory. The references' had like inputs, and are left out with their warnings. The first steps were stopped after six on purpose, which the DFT code can call a failure.", "run_times": ["relaxations with a learned potential, and not DFT (59 atoms): 17 s on one shared H100.", "search for poses with the learned potential PET-MAD-S 1.6.0 and D3 (59 atoms): 518 s on 16 vCPUs (Intel Xeon).", "r²SCAN+rVV10 first steps from several poses in the DFT code, 3 runs (59 atoms): 224 to 512 s each on 8 vCPUs (AMD EPYC).", "r²SCAN+rVV10 relaxation, 4 runs (59 atoms): 36 to 240 s each on 8 vCPUs (AMD EPYC).", "r²SCAN+rVV10 single point, 4 runs (59 atoms): 36 to 103 s each on 8 vCPUs (AMD EPYC).", "rev-vdW-DF2 and RPBE single points (59 atoms): 51 s on 8 vCPUs (AMD EPYC)."]}